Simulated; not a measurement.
{"formula": "CdNiCl5", "space_group": "C2/c", "property": "relaxed structure and formation energy", "method": {"name": "r²SCAN+U (U = 2.4 eV on Ni)", "program": "dft", "known_error": "On oxides and halides with a U in our tests, it missed measured formation enthalpies by 0.03 eV per atom and volumes by 1% on average. Its competing phases and elements may have used any of our builds. Put on one zero, their energies agreed within 0.13 meV per atom in nine of ten, but about one magnetic run in fifty ended in another state."}, "notes": ["A learned potential took the relaxation's first steps, and DFT finished it. No distortion of lower symmetry was looked for, except any that an order of spins or orbitals brings, so the crystal may be unstable against one.", "The hull is built from a list of measured and predicted phases of these elements, in the same method. Most of those were relaxed by a learned potential and then loosely by DFT, which in a few left the potential's cell as it was.", "The energies of the metals with a U, and of O₂, F₂ and Cl₂, each have a shift that is fitted to measured formation enthalpies.", "A label such as Cl1 counts that element's sites, in the structure's order.", "The formation energy is relative to hcp Cd, Ni's fitted energy and Cl₂'s fitted energy.", "Our list of phases has no other structure of this formula, so none was compared.", "In our tests on five chlorides and bromides, the gap in r²SCAN with a U was up to 1.5 eV too narrow.", "r²SCAN+U can choose the wrong magnetic order, or give one to a crystal that really has none."], "caution": "Some of these results are doubtful; see the notes after them.", "structure": {"cell": {"a": 9.161, "b": 8.317, "c": 9.309, "beta": 110.17}, "sites": [["Cd", "4e", 0, 0.0549, 0.25], ["Ni", "4c", 0.25, 0.25, 0], ["Cl", "4e", 0, 0.7504, 0.25], ["Cl", "8f", 0.1021, 0.3009, 0.1395], ["Cl", "8f", 0.2156, -0.0132, 0.0186]], "relaxed_in": "r²SCAN+U (U = 2.4 eV on Ni)", "before_relaxation": {"source": "a calculated one from the Alexandria database", "space_group": "C2/c", "cell": {"a": 9.071, "b": 9.109, "c": 9.18, "beta": 113.19}, "sites": [["Cd", "4e", 0, 0.0521, 0.25], ["Ni", "4c", 0.25, 0.25, 0], ["Cl", "4e", 0, 0.7626, 0.25], ["Cl", "8f", 0.1018, 0.2798, 0.1406], ["Cl", "8f", 0.236, 0.0078, 0.0195]]}}, "values": {"formation_energy_eV_per_atom": -0.878, "energy_above_hull_meV_per_atom": 153, "band_gap_eV": 0.55, "gap_is_direct": false, "least_direct_gap_eV": 0.57, "density_g_per_cm3": 3.48, "volume_Å3_per_atom": 23.78, "magnetic_order": "antiferromagnetic", "kind_of_order_is_decided_in_this_method": true, "net_moment_μB_per_formula_unit": 0.0, "dimensions_of_bonding": 3, "is_polar": false, "nearest_neighbours_Å": {"Ni–Cl": 2.22, "Cd–Cl": 2.53}, "neighbours": {"Cd": "5 Cl (1 at 2.53, 2 at 2.60 and 2 at 2.62 Å)", "Ni": "6 Cl (2 at 2.22, 2 at 2.23 and 2 at 2.64 Å) [NiCl₆ octahedron, uneven bonds]", "Cl1": "1 Cd at 2.53 Å and 2 Ni at 2.64 Å", "Cl2": "1 Ni at 2.22 Å and 1 Cd at 2.60 Å (Ni–Cl–Cd 117°)", "Cl3": "1 Ni at 2.23 Å and 1 Cd at 2.62 Å (Ni–Cl–Cd 98°)"}, "shortest_distances_of_other_pairs_Å": {"Cd–Ni": 3.66}, "lowest_mixture_of_other_formulas": [{"formula": "CdCl2", "space_group": "R-3m", "share_of_atoms": 0.429, "formation_energy_eV_per_atom": -1.362, "structure_is_from": "the Materials Project"}, {"formula": "NiCl2", "space_group": "R-3m", "share_of_atoms": 0.429, "formation_energy_eV_per_atom": -1.044, "structure_is_from": "the Materials Project"}, {"formula": "Cl2", "share_of_atoms": 0.143}], "energy_above_that_mixture_meV_per_atom": 153}, "notes_on_the_results": {"notes": ["Through its 5 Cl, Cd shares edges with 2 Ni, and corners with 2 Ni. Through its 6 Cl, Ni shares edges with 2 Cd, and corners with 2 Cd and 2 Ni (Ni–Cl–Ni 180°).", "Occupations of the d shells' natural orbitals, out of 1 for each spin, with U = 2.4 eV on Ni: Ni, majority 1.00 × 3, 0.99, 0.74 and minority 1.00 × 2, 0.99, 0.40, 0.21.", "The electrons with a U may settle in several states, and this is the lowest that a search found in this cell.", "The band gap is indirect, from the zone-boundary point k = (0.5, 0.5, −0.5) to the zone-boundary point k = (1, 0, 0). The least direct gap lies at the zone-boundary point k = (1, 0, 0). Here k is in the reciprocal axes of the conventional cell."]}, "run_times": {"relaxation_and_ground_state": ["The learned potential PET-OMat, first guess at the structure, which DFT may not use (14 atoms): 10 s on 4 vCPUs (AMD EPYC).", "r²SCAN+U single point, 11 runs (14 atoms): from 13 s (18 k-points, spin-polarised, light settings) to 37 s (30 k-points, spin-polarised) on 4 vCPUs (Intel Xeon), summing to 5.0 min.", "r²SCAN+U single point, 14 runs (spin-polarised): from 9 s (14 atoms, 36 k-points, light settings) to 43 s (28 atoms, 32 k-points, light settings) on 16 vCPUs (Intel Xeon), summing to 5.0 min.", "r²SCAN+U search for the lowest filling of the orbitals, 3 runs (14 atoms, 9 k-points, spin-polarised, light settings): 21 to 68 s each on 4 vCPUs (Intel Xeon), summing to 2.2 min.", "r²SCAN+U relaxation, 5 runs (spin-polarised): from 14 s (14 atoms, 60 k-points, 2 steps) to 49 s (14 atoms, 128 k-points, 7 steps) on 16 vCPUs (Intel Xeon), summing to 2.8 min.", "r²SCAN+U single point with band energies, 3 runs (14 atoms, 128 k-points, spin-polarised): from 19 s (bands at 30 k-points) to 51 s (bands at 214 k-points) on 16 vCPUs (Intel Xeon), summing to 91 s.", "Together these used 3.0 vCPU-hours."]}}